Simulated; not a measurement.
{"formula": "LaCoAl4", "space_group": "Pmma", "property": "Seebeck coefficient against doping and temperature", "of": {"carriers": "electrons"}, "method": {"name": "Boltzmann equation at a constant relaxation time, on r²SCAN's bands with spin–orbit coupling", "program": "The DFT code and BoltzTraP2 26.3.1", "known_error": "In our tests on six undoped semimetals at 300 K, it had the wrong sign in four, and missed the measured coefficients by 9 to 177 μV/K. In later tests with the DFT code on ScAs and WSi₂, whose bands overlap by over 1 eV, it had the right signs, and missed their small coefficients by up to 7 μV/K. Our only test on a doped crystal whose bands overlap by over 0.1 eV in r²SCAN was Cu₃SbSe₄, which is really a semiconductor, and there it missed measured coefficients by up to 340 μV/K."}, "notes": ["Each mass is that of one parabolic band with as many electrons and the same conductivity or Seebeck coefficient. Those are of the electrons alone, and count the undoped crystal's own among them.", "The values without an axis are for grains of all orientations side by side.", "While one sign of carrier conducts, the coefficient depends on how the relaxation time changes with energy, and not on its length. The second set of values has scattering in proportion to the density of states, which in doped crystals missed measurements by more, nearly always falling short, and sometimes had the wrong sign. Among undoped semimetals it had the measured sign in CoSi, NbP, NbAs, TaAs and ScAs, but on r²SCAN's bands not in Fe₂VAl.", "Doping only moves the Fermi level in the static crystal's bands, which is crude at 10²¹ per cm³. Phonon drag and polarons are left out, and whether the crystal can be so doped or so heated isn't calculated."], "caution": "Some of these results are doubtful; see the notes after them.", "values": {"net_doping_per_cm3": [1e+18, 1e+19, 1e+20, 1e+21], "seebeck_coefficient_microvolt_per_K": {"300 K": [-5, -6, -9, -31], "600 K": [-9, -10, -13, -38], "900 K": [-8, -9, -12, -35]}, "seebeck_coefficient_with_scattering_by_density_of_states_microvolt_per_K": {"300 K": [31, 31, 31, 24], "600 K": [62, 62, 61, 49], "900 K": [69, 69, 69, 68]}, "seebeck_coefficient_by_axis_microvolt_per_K": {"a": {"300 K": [-8, -8, -13, -46], "600 K": [-23, -23, -27, -57], "900 K": [-27, -28, -31, -55]}, "b": {"300 K": [3, 2, -3, -35], "600 K": [2, 1, -3, -38], "900 K": [4, 4, 0, -32]}, "c": {"300 K": [-9, -9, -10, -15], "600 K": [-6, -6, -8, -20], "900 K": [-1, -1, -3, -16]}}, "conductivity_over_relaxation_time_1e18_per_ohm_m_s": {"300 K": [59, 59, 59, 72], "600 K": [67, 67, 67, 75], "900 K": [75, 75, 75, 80]}, "conductivity_over_relaxation_time_by_axis_1e18_per_ohm_m_s": {"a": {"300 K": [57, 57, 58, 75], "600 K": [67, 67, 67, 81], "900 K": [75, 76, 76, 87]}, "b": {"300 K": [46, 46, 46, 56], "600 K": [56, 56, 56, 61], "900 K": [66, 65, 65, 68]}, "c": {"300 K": [74, 74, 75, 85], "600 K": [78, 78, 78, 84], "900 K": [83, 83, 83, 86]}}, "undoped_seebeck_coefficient_microvolt_per_K": {"300 K": -5, "600 K": -9, "900 K": -8}, "undoped_seebeck_coefficient_with_scattering_by_density_of_states_microvolt_per_K": {"300 K": 31, "600 K": 62, "900 K": 69}, "undoped_seebeck_coefficient_by_axis_microvolt_per_K": {"a": {"300 K": -8, "600 K": -22, "900 K": -27}, "b": {"300 K": 3, "600 K": 2, "900 K": 4}, "c": {"300 K": -9, "600 K": -6, "900 K": -1}}, "undoped_conductivity_over_relaxation_time_1e18_per_ohm_m_s": {"300 K": 59, "600 K": 67, "900 K": 75}, "undoped_conductivity_over_relaxation_time_by_axis_1e18_per_ohm_m_s": {"a": {"300 K": 57, "600 K": 67, "900 K": 75}, "b": {"300 K": 46, "600 K": 56, "900 K": 66}, "c": {"300 K": 74, "600 K": 78, "900 K": 83}}, "undoped_carriers_of_each_sign_per_cm3": {"300 K": 5.6e+20, "600 K": 6.8e+20, "900 K": 8.4e+20}, "fermi_level_above_the_conduction_band_bottom_eV": {"300 K": [0.22, 0.22, 0.23, 0.29], "600 K": [0.2, 0.2, 0.21, 0.27], "900 K": [0.18, 0.18, 0.19, 0.25]}, "conductivity_mass_in_electron_masses": {"300 K": [0.96, 0.96, 0.95, 0.92], "600 K": [0.96, 0.96, 0.96, 0.99], "900 K": [1.0, 1.0, 1.0, 1.1]}, "seebeck_mass_in_electron_masses": {"300 K": [2.4, 2.4, 2.6, 3.3], "600 K": [2.5, 2.5, 2.6, 3.0], "900 K": [2.6, 2.6, 2.6, 2.8]}, "highest_power_factor_over_relaxation_time_1e10_W_per_m_K2_s": {"300 K": 6.7, "600 K": 11, "900 K": 9.7}, "doping_at_that_power_factor_per_cm3": {"300 K": 1e+21, "600 K": 1e+21, "900 K": 1e+21}, "seebeck_coefficient_at_that_power_factor_microvolt_per_K": {"300 K": -31, "600 K": -38, "900 K": -35}, "overlap_of_these_bands_eV": 0.74}, "structure": {"cell": {"a": 7.663, "b": 4.037, "c": 7.017}, "sites": [["La", "2e", 0.25, 0, 0.3899], ["Co", "2e", 0.25, 0, 0.8208], ["Al", "2a", 0, 0, 0], ["Al", "2f", 0.25, 0.5, 0.0449], ["Al", "4j", 0.072, 0.5, 0.7142]], "relaxed_in": "r²SCAN", "starting_structure": "a measured one from the Crystallography Open Database"}, "ground_state": {"method": "r²SCAN", "program": "dft", "energy_above_hull_meV_per_atom": 0, "magnetic_order": "none"}, "notes_on_the_results": {"notes": ["The undoped crystal's own electrons and holes change the coefficient by 10 μV/K or more up to 10²¹ per cm³ at 300 K, up to 10²¹ at 600 K and up to 10²¹ at 900 K, and the second set's often at heavier doping and lower temperature too. Those values hang on the overlap, and on giving electrons and holes the same relaxation time. HSE06 gives these bands no gap.", "The bands have an overlap of 0.74 eV, against an overlap of 0.77 eV without spin–orbit coupling. A narrow gap or an overlap can change much with the method, and these results with it. r²SCAN puts empty f bands too low and filled ones too high, so these results would be unreliable if the narrow f bands of La lay near a band edge, which this calculation doesn't tell.", "Within 0.3 eV of their bottom, the conduction bands have minima at a point near k = (0, 0.5, 0.43) (2 valleys), at a point near k = (0, 0.27, 0.02) (2 valleys, 0.20 eV higher), at a point near k = (0, 0.1, 0.15) (4 valleys, 0.20 eV higher), at a point near k = (0.44, 0.5, 0) (2 valleys, 0.26 eV higher) and further off at other points. Here k is in the reciprocal axes of the conventional cell. Valleys with a barrier of under 15 meV between them count as one.", "BoltzTraP2 interpolated the bands from 759 k-points that symmetry leaves distinct, and misses further points in and around the overlap by about 7 meV.", "If the real crystal has a gap, even HSE06 may leave it too narrow or closed, since the structure was relaxed without one, which can move the bonds that set it.", "The undoped values hang on the overlap, and the coefficient above all on the assumption that electrons and holes have the same relaxation time. At 300, 600 and 900 K the two sets disagree even in its sign, so the bands alone don't settle it.", "The highest power factor is sought among the dopings of 10¹⁷ to 10²¹ per cm³ that give the coefficient the carriers' own sign, and leave the Fermi level within 0.5 eV of the overlap. At 300, 600 and 900 K it is still rising at one of those limits. At 300, 600 and 900 K its coefficient is under 100 μV/K in size, so the carriers' own conduction of heat would leave a poor thermoelectric."]}, "run_times": {"this_property": ["r²SCAN+SOC single point with band energies, 4 runs (12 atoms, 250 k-points): from 26 s (bands at 40 k-points) to 60 s (bands at 240 k-points) on 16 vCPUs (AMD EPYC), summing to 3.1 min.", "BoltzTraP2, band interpolation and Boltzmann transport (12 atoms, 15 bands, 759 irreducible k-points): 17 s on 4 vCPUs (AMD EPYC).", "BoltzTraP2, band interpolation and search for valleys (12 atoms, 15 bands, 759 irreducible k-points): 13 s on 4 vCPUs (AMD EPYC).", "Together these used 52 vCPU-minutes."]}}